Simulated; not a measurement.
{"formula": "CaAgVO4", "space_group": "Pnma", "property": "relaxed structure and formation energy", "method": {"name": "r²SCAN", "program": "dft", "known_error": "On oxides and halides in our tests, it missed measured formation enthalpies by 0.07 eV per atom and volumes by 1% on average. Its competing phases and elements may have used any of our builds. Put on one zero, their energies agreed within 0.13 meV per atom in nine of ten, but about one magnetic run in fifty ended in another state."}, "notes": ["A learned potential took the relaxation's first steps, and DFT finished it. No distortion of lower symmetry was looked for, except any that an order of spins or orbitals brings, so the crystal may be unstable against one.", "The hull is built from a list of measured and predicted phases of these elements, in the same method. Most of those were relaxed by a learned potential and then loosely by DFT, which in a few left the potential's cell as it was.", "In our tests the cohesive energies of 22 transition metals missed by 0.4 eV per atom on average, and a compound carries its elements' errors in proportion.", "A label such as O1 counts that element's sites, in the structure's order.", "The formation energy is relative to fcc Ag, fcc Ca, bcc V and O₂ molecules.", "Our list of phases has no other structure of this formula, so none was compared.", "r²SCAN puts Cu's and Ag's filled d levels too high, so such a compound's gap is typically 0.8 to 1.5 eV too narrow, and can close."], "structure": {"cell": {"a": 7.035, "b": 5.896, "c": 9.346}, "sites": [["Ag", "4c", 0.2166, 0.25, 0.062], ["Ca", "4c", 0.4988, 0.25, 0.7651], ["V", "4c", 0.2417, 0.25, 0.3967], ["O", "4c", 0.0316, 0.25, 0.4844], ["O", "4c", 0.4191, 0.25, 0.5207], ["O", "8d", 0.2434, 0.509, 0.79]], "relaxed_in": "r²SCAN", "before_relaxation": {"source": "a calculated one from the Materials Cloud three-dimensional crystals database, as copied in the data set Massive Atomic Diversity", "space_group": "Pnma", "cell": {"a": 6.983, "b": 5.892, "c": 9.265}, "sites": [["Ag", "4c", 0.2263, 0.25, 0.0603], ["Ca", "4c", 0.4992, 0.25, 0.761], ["V", "4c", 0.2441, 0.25, 0.3943], ["O", "4c", 0.0357, 0.25, 0.4879], ["O", "4c", 0.429, 0.25, 0.5143], ["O", "8d", 0.2454, 0.5083, 0.7866]]}}, "values": {"formation_energy_eV_per_atom": -2.412, "energy_above_hull_meV_per_atom": 0, "cohesive_energy_eV_per_atom": 5.41, "band_gap_eV": 2.51, "gap_is_direct": false, "least_direct_gap_eV": 2.71, "density_g_per_cm3": 4.5, "volume_Å3_per_atom": 13.84, "magnetic_order": "none", "dimensions_of_bonding": 3, "is_polar": false, "nearest_neighbours_Å": {"V–O": 1.69, "Ag–O": 2.23, "Ca–O": 2.35}, "neighbours": {"Ag": "6 O (2 at 2.23 to 2.26, 2 at 2.58 and 2 at 2.97 Å, the nearest two 149° apart) [2 more O at 3.12 Å]", "Ca": "6 O (2 at 2.35, 2 at 2.36 and 2 at 2.37 Å) [CaO₆ octahedron, angles 80 to 99°]", "V": "4 O (1 at 1.69, 1 at 1.70 and 2 at 1.74 Å) [VO₄ tetrahedron]", "O1": "1 V at 1.69 Å, 1 Ag at 2.26 Å and 1 Ca at 2.35 Å", "O2": "1 V at 1.70 Å, 1 Ag at 2.23 Å and 1 Ca at 2.35 Å", "O3": "1 V at 1.74 Å, 2 Ca at 2.36 and 2.37 Å and 2 Ag at 2.58 and 2.97 Å"}, "shortest_distances_of_other_pairs_Å": {"Ag–V": 3.13, "Ag–Ca": 3.41, "Ca–Ca": 3.53, "Ca–V": 3.59}, "lowest_mixture_of_other_formulas": [{"formula": "Ca2V2O7", "space_group": "P-1", "share_of_atoms": 0.786, "formation_energy_eV_per_atom": -3.016, "structure_is_from": "the Materials Project"}, {"formula": "Ag2O", "space_group": "Pn-3m", "share_of_atoms": 0.214, "formation_energy_eV_per_atom": -0.148, "structure_is_from": "the Materials Project"}], "energy_above_that_mixture_meV_per_atom": -11}, "measured": ["Measured: volume 13.83 Å³/atom (diffraction)."], "notes_on_the_results": {"notes": ["Through its 6 O, Ag shares faces with 2 Ca, an edge with 1 V, and corners with 4 Ag (Ag–O–Ag 176°), 4 Ca and 4 V. Through its 6 O, Ca shares faces with 2 Ag, edges with 2 Ca, and corners with 4 Ag and 6 V. Through its 4 O, V shares an edge with 1 Ag, and corners with 4 Ag and 6 Ca.", "No moments survive from a start with parallel spins.", "The band gap is indirect, from a point near k = (0.35, 0, 0) to a point near k = (0, 0, 0.36). The least direct gap lies at a point near k = (0, 0, 0.12). Here k is in the reciprocal axes of the conventional cell."]}, "run_times": {"relaxation_and_ground_state": ["The learned potential PET-OMat, first guess at the structure, which DFT may not use (28 atoms): 9 s on 4 vCPUs (Intel Xeon).", "r²SCAN single point (28 atoms, 24 k-points, spin-polarised): 21 s on 4 vCPUs (AMD EPYC).", "r²SCAN single point (28 atoms, 96 k-points): 13 s on 16 vCPUs (AMD EPYC).", "r²SCAN relaxation (28 atoms, 24 k-points, 10 steps): 20 s on 16 vCPUs (AMD EPYC).", "r²SCAN single point with band energies, 2 runs (28 atoms, 24 k-points): 15 s (bands at 54 k-points) and 15 s (bands at 26 k-points) on 16 vCPUs (AMD EPYC).", "r²SCAN single point with band energies (28 atoms, 24 k-points, bands at 8 k-points): 17 s on 4 vCPUs (AMD EPYC).", "Together these used 20 vCPU-minutes."]}}